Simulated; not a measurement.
{"step": "Al(acac)(CH3)2* → Al(acac)(CH3)* + CH3*", "abbreviations": {"acac": "acetylacetonate, C5H7O2"}, "face": "RhAl(110)", "about": "Part of a network of reactions for the thermal atomic layer deposition of RhAl on itself. The slab was cut from the crystal at rev-vdW-DF2's lattice (a = 2.990 Å), and is 6.4 Å thick, with its lowest 50% of atoms held and Al and Rh outermost. In rev-vdW-DF2 it had the lowest surface energy of 8 endings of 5 low-index faces that aren't polar, each in its smallest cell, at chemical potentials midway between those of the film's equilibria with its two neighbouring solids. In rev-vdW-DF2's tests of this slab with Cl, CO and an adatom, a finer k-mesh than the energies' moved an energy of adsorption by up to 0.04 eV (2.3%), a wider cell (where the site was the same) by 0.009 eV (0.5%), and more held layers by 0.06 eV (3.7%), where the percentages are of those energies' mean size.", "method": "Plane-wave PAW DFT in our DFT code. rev-vdW-DF2 made the structures and vibrations, from starts that learned potentials proposed, and r²SCAN+rVV10, optB88-vdW and RPBE are single points on those structures. optB88-vdW is close kin to rev-vdW-DF2, so their agreement shows little, and RPBE has no dispersion, so it binds large fragments too weakly. A star marks what is adsorbed. Each fragment is alone in its cell on a clean face, where a film that grows is crowded and rough. Energies are electronic, with no zero-point energy unless they say so. The slab is Al56Rh56, with its lowest 56 atoms held, in a cell of 1.77 nm² by 25 Å, with a dipole correction. Its k-mesh is 2×2 shifted for structures and 2×2 shifted for energies, which are extrapolated from a Gaussian smearing of 0.2 eV. Each energy had a search for lower electronic states. rev-vdW-DF2's also tested for a magnet, and the other methods have spin only where it found one. Wavenumbers are with the slab held still, so by the reduced mass the stretch of a bond to one of its atoms is too low, by up to about half where that atom is much the lighter. Reactants and products are each at their lowest found, and apart, from runs that aren't among those timed here. Free molecules and solids were relaxed in rev-vdW-DF2 too, in cells and meshes of their own, and each method has one cutoff for them and the slab. Atoms count as bonded within 1.22 times the sum of their covalent radii plus 0.1 Å, and hollows of different stacking aren't told apart.", "search": "The learned potential PET-MAD began 18 scans and 40 guesses with the bonds half made, and refined the lowest, which it also tried at 24 other places. Another learned potential climbed from 32 copies of the lowest tops. DFT tried 2 of the lowest paths, and a lower one may exist. Moves between sites and conformers are taken to be faster than the step. One calculator jumped between all these structures, which is the likely cause of any warning on its trajectory's energy.", "known_errors": ["Against 15 barriers of small molecules on Ru, Rh, Ir and NiAl, derived from measurements (three are those of functionals that match molecular beams, one of them RPBE), the mean absolute error was 0.41 eV (46% of the mean size) in rev-vdW-DF2, 0.50 (55%) in r²SCAN+rVV10, 0.35 (39%) in optB88-vdW and 0.16 (18%) in RPBE. On average rev-vdW-DF2 put the 7 from the gas 0.56 eV (77%) too low, the 5 splittings on the surface 0.29 eV (31%) too low and the 3 recombinations 0.28 eV (22%) too high. In rev-vdW-DF2, 29 differences between them of over 0.2 eV (0.87 on average) were 58% off, and 86% had the right sign. So rev-vdW-DF2 missed our pass mark (0.2 eV and 25%, with differences under 50% off and 85% right in sign). RPBE met it. Trends between faces are barely tested. No measured case had a halogen, a precursor or a large ligand, or was on Mo or a silicide.", "In all 26 whole reactions that were checked against tabulated enthalpies (of metal halides, carbonyls and RuO₄), all four methods put the way from the gaseous precursor to the film too far uphill, by a mean 1.6 to 1.9 eV a molecule (47% to 57% of the mean size). Their spread doesn't show this error, and how it's shared among the steps is unknown.", "A random 162 steps were searched again on PET-MAD alone, about three times as hard and from another seed. In rev-vdW-DF2 its top was over 0.1 eV lower (about 14% of a typical barrier) in 24, and that much higher in 11. Only 10 of the lower ones were converged saddles that lead to the products, and those were at most 0.5 eV lower.", "As a test of the program alone, VASP made r²SCAN+rVV10 single points on the same structures for 1099 steps of smaller fragments without spin. Its barriers differed from our DFT code's by a mean 0.004 eV (0.6% of their mean size), and by at most 0.03."], "outcome": "The top is a saddle that was converged on DFT's forces, with a negative curvature along its mode. DFT relaxations from its two sides gave the structures before and after it. Those could stop at 0.05 eV/Å, so either may be a shelf and no true minimum.", "top_above_the_reactants_eV": {"rev-vdW-DF2": 0.15, "r²SCAN+rVV10": 0.09, "optB88-vdW": 0.3, "RPBE": 0.25, "range": "0.21 eV, 106% of their mean size (0.21 eV without RPBE)"}, "top_above_the_free_molecule_eV": {"rev-vdW-DF2": -1.38, "r²SCAN+rVV10": -1.76, "optB88-vdW": -1.24, "RPBE": 1.07, "range": "2.83 eV, 208% of their mean size (0.52 eV without RPBE)", "signs": "differ, but only by RPBE's"}, "reaction_energy_eV": {"rev-vdW-DF2": -0.43, "r²SCAN+rVV10": -0.48, "optB88-vdW": -0.31, "RPBE": -0.43, "range": "0.17 eV, 41% of their mean size (0.17 eV without RPBE)", "signs": "agree"}, "rates": {"about": "By transition-state theory, at kT/h over the highest in free energy of the top and the two sides, with no tunnelling, diffusion or count of equivalent paths. Where two fragments meet, a constant is per site, and is to be multiplied by both coverages. The adsorbate's atoms vibrate harmonically on a rigid slab, with imaginary modes and those under 50 cm⁻¹ raised to that, which understates the entropy of what is loosely bound.", "°C": [200, 300, 400], "forward": {"rev-vdW-DF2_zero_point_change_to_the_top_eV": -0.02, "rev-vdW-DF2_prefactor_over_the_top_at_300_°C_per_s": "3.3e+12", "log10_rate_constant_per_s": {"rev-vdW-DF2": [11.1, 11.4, 11.5], "r²SCAN+rVV10": [11.7, 11.8, 11.9], "optB88-vdW": [9.5, 10.0, 10.4], "RPBE": [10.0, 10.5, 10.8], "range": [2.2, 1.8, 1.5], "range_without_RPBE": [2.2, 1.8, 1.5]}}, "backward": {"rev-vdW-DF2_zero_point_change_to_the_top_eV": 0.0, "rev-vdW-DF2_prefactor_over_the_top_at_300_°C_per_s": "2.2e+12", "log10_rate_constant_per_s": {"rev-vdW-DF2": [6.1, 7.2, 8.0], "r²SCAN+rVV10": [6.2, 7.3, 8.0], "optB88-vdW": [5.9, 7.0, 7.8], "RPBE": [5.1, 6.4, 7.3], "range": [1.1, 0.9, 0.7], "range_without_RPBE": [0.3, 0.3, 0.2]}}, "from_the_gas": {"about": "Of an ideal gas that is trapped at every collision, and then either leaves or takes this step, on 15 sites a nm².", "collisions_per_site_and_s_at_10_Pa": [6500.0, 5900.0, 5400.0], "log10_chance_per_collision": {"rev-vdW-DF2": [0.0, 0.0, 0.0], "r²SCAN+rVV10": [0.0, 0.0, 0.0], "optB88-vdW": [0.0, 0.0, -0.1], "RPBE": [-20.1, -18.1, -16.7], "range": [20.1, 18.1, 16.7], "range_without_RPBE": [0.0, 0.0, 0.1]}}}, "in_rev-vdW-DF2": {"apart": {"Al(acac)(CH3)2*": "C to 1 Rh (×2); O to 1 Al (×2); C to 1 Al and 1 Rh", "Al(acac)(CH3)*": "Al to 2 Al and 1 Rh; C to 1 Rh (×3); O to 1 Al (×2)", "CH3*": "C to 1 Al and 2 Rh"}, "along_the_path": {"before": {"eV_against_the_top_on_the_structures_mesh": -0.01, "parting_Al1–C6_Å": 2.52, "bonded": "Al to 2 Al and 1 Rh; C to 1 Al and 2 Rh; H to 1 Rh; C to 1 Rh (×3); O to 1 Al (×2)"}, "top": {"eV_against_the_top_on_the_structures_mesh": 0.0, "parting_Al1–C6_Å": 2.92, "bonded": "Al to 2 Al and 1 Rh; C to 1 Al and 2 Rh; H to 1 Rh; C to 1 Rh (×3); O to 1 Al (×2)"}, "after": {"eV_against_the_top_on_the_structures_mesh": -0.46, "parting_Al1–C6_Å": 3.77, "bonded": "Al to 2 Al and 1 Rh; C to 1 Rh (×4); O to 1 Al (×2)"}}, "at_the_top": {"bonds_to_the_slab_Å": {"Al1–Rh(s)": [2.52], "Al1–Al(s)": [2.73, 3.04], "C6–Al(s)": [2.23], "C6–Rh(s)": [2.38, 2.44], "H8–Rh(s)": [1.99], "C14–Rh(s)": [2.23], "O15–Al(s)": [1.97], "C16–Rh(s)": [2.25], "C18–Rh(s)": [2.2], "O23–Al(s)": [1.88]}, "own_bonds_Å": {"Al1–C2": 1.96, "C6–H8": 1.14, "C10–C14": 1.51, "Al1–O15": 1.87, "C14–O15": 1.43, "C14–C16": 1.43, "C16–C18": 1.48, "C18–C19": 1.52, "Al1–O23": 1.83, "C18–O23": 1.45}, "bader_charge_e": -1.01, "bader_charges_e": {"Al1": 2.28, "C2": -0.71, "C6": -0.53, "C10": 0.04, "C14": 0.36, "O15": -1.4, "C16": -0.09, "C18": 0.33, "C19": 0.04, "O23": -1.44}, "work_function_eV": {"clean": 5.02, "with_it": 4.42}, "d_band_centre_of_the_bonded_atoms_when_clean_eV": -1.62, "largest_move_of_a_slab_atom_Å": 0.25, "wavenumbers_cm-1": "50 71 88 109 128 133 158 170 177 190 229 247 257 278 282 301 314 328 338 360 373 431 487 499 539 569 623 636 653 674 688 700 777 794 903 920 997 1007 1013 1030 1114 1167 1186 1239 1244 1309 1349 1353 1397 1402 1404 1407 1419 1422 1423 1428 2494 2792 2892 2892 2931 2945 2975 2998 3001 3008 3009 3025 3034", "structure_Å": "Al1 0.00 0.00 2.18; C2 0.60 -0.51 3.98; H3 0.86 0.41 4.54; H4 1.50 -1.13 3.94; H5 -0.16 -1.04 4.56; C6 -0.71 -2.78 1.67; H7 -0.22 -3.73 1.99; H8 -1.83 -3.01 1.80; H9 -0.52 -2.14 2.54; C10 -3.68 1.63 2.85; H11 -4.39 0.90 2.45; H12 -4.15 2.62 2.87; H13 -3.44 1.33 3.89; C14 -2.39 1.64 2.06; O15 -1.84 0.33 2.02; C16 -1.60 2.83 2.03; H17 -2.10 3.70 2.48; C18 -0.14 3.00 1.89; C19 0.52 3.74 3.04; H20 0.08 4.74 3.16; H21 1.59 3.86 2.86; H22 0.37 3.18 3.98; O23 0.48 1.70 1.72; Al(s) -2.27 -0.21 0.17; Al(s) 0.31 1.41 -0.13; Rh(s) 0.16 -1.25 -0.01; Al(s) 0.25 -3.81 -0.06; Rh(s) -2.27 -2.80 -0.13; Rh(s) -2.40 2.42 -0.02; Rh(s) 0.06 4.02 -0.04"}}, "notes": ["Whatever has over nine atoms other than H is in a wider cell than the rest. Each energy is taken against its own cell's clean slab.", "In RPBE the reactant lies above the free molecule at this structure, so that method's rates here mean little.", "No barrier was sought between the gas and its adsorbed state."], "doubts": ["Some of these results are doubtful; see the notes after them."], "notes_on_the_results": {"doubts": ["On a rigid slab the saddle has no imaginary mode, so its lowest one is left out of the rates."]}, "run_times": ["a search for a fragment's poses with the learned potential PET-MAD (135 atoms): 1,723 s on 16 vCPUs (Intel Xeon).", "a search for a step's saddles with the learned potential PET-MAD (135 atoms): 1,270 s on 16 vCPUs (Intel Xeon).", "rev-vdW-DF2 search for a saddle and its ends in our DFT code, with the learned potential PET-MAD choosing the steps (135 atoms): 1,528 s on 16 vCPUs (Intel Xeon).", "rev-vdW-DF2 relaxation of a slab in our DFT code (112 atoms): 67 s on 16 vCPUs (AMD EPYC).", "rev-vdW-DF2 single point on a slab in our DFT code, with a search for lower electronic states, 3 runs (112 to 135 atoms): 44 to 922 s each on 16 vCPUs (AMD EPYC).", "r²SCAN+rVV10 single point on a slab in our DFT code, with a search for lower electronic states, 2 runs (112 to 135 atoms): 207 to 270 s each on 16 vCPUs (AMD EPYC).", "optB88-vdW single point on a slab in our DFT code, with a search for lower electronic states, 2 runs (112 to 135 atoms): 58 to 87 s each on 16 vCPUs (AMD EPYC).", "RPBE single point on a slab in our DFT code, with a search for lower electronic states, 2 runs (112 to 135 atoms): 35 to 45 s each on 16 vCPUs (AMD EPYC).", "searches for saddles and their ends with a learned potential, and not DFT (135 atoms): 10 s on one shared H100.", "rev-vdW-DF2 force constants of an adsorbate by finite differences in our DFT code, 4 runs (135 atoms): 869 to 1,232 s each on 16 vCPUs (AMD EPYC, Intel Xeon)."]}